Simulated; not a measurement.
{"formula": "LaYCu2O2Te2", "space_group": "P4mm", "property": "electronic permittivity and Born charges", "method": {"name": "HSE06 perturbation theory, with the ions held, on the structure from r²SCAN", "program": "dft", "known_error": "In our tests of HSE06 on 19 crystals without moments, the electronic permittivity was typically 2% from the measured one, and at worst 35% too low."}, "notes": ["The indices and the reflectance, at normal incidence, hold well below the gap and above the vibrations, and the polarisability is by Clausius and Mossotti's relation. A single permittivity is a mean over directions, and the single index and the reflectance follow from the mean electronic permittivity. The principal indices are listed lowest first, and the birefringence is their spread.", "Tensors have x along a and y in the plane of a and b, and a Born tensor is that of the atom at its site's listed position, with a row for each direction of the field. An element's sites are numbered in the structure's order.", "The structure's stability wasn't tested in HSE06.", "The values leave out spin–orbit coupling.", "The remaining notes are on the crystal's structure and ground state.", "r²SCAN puts Cu's and Ag's filled d levels too high, so such a compound's gap is typically 0.6 to 1.1 eV too narrow, and can close.", "With spin–orbit coupling a gap in r²SCAN is usually too narrow, so it needn't be nearer the real one than the gap without."], "caution": "Some of these results are doubtful; see the notes after them.", "structure": {"cell": {"a": 4.079, "c": 9.401}, "sites": [["La", "1a", 0, 0, 0], ["Y", "1b", 0.5, 0.5, 0.24], ["Cu", "2c", 0.5, 0, 0.6211], ["O", "2c", 0.5, 0, 0.1323], ["Te", "1a", 0, 0, 0.4416], ["Te", "1b", 0.5, 0.5, 0.7997]], "relaxed_in": "r²SCAN", "starting_structure": "a calculated one from the Open Quantum Materials Database"}, "values": {"electronic_permittivity": 7.34, "refractive_index": 2.71, "principal_refractive_indices": [2.584, 2.771, 2.771], "birefringence": 0.187, "reflectance_below_the_gap": 0.212, "electronic_polarisability_Å3_per_formula_unit": 25.4, "electronic_permittivity_tensor": [[7.68, 0, 0], [0, 7.68, 0], [0, 0, 6.68]], "born_charges_e": [{"site": "La", "mean": 4.63, "tensor": [[4.43, 0, 0], [0, 4.43, 0], [0, 0, 5.03]]}, {"site": "Y", "mean": 4.63, "tensor": [[4.58, 0, 0], [0, 4.58, 0], [0, 0, 4.73]]}, {"site": "Cu", "mean": 0.81, "tensor": [[0.92, 0, 0], [0, 0.85, 0], [0, 0, 0.67]]}, {"site": "O", "mean": -3.29, "tensor": [[-3.16, 0, 0], [0, -2.97, 0], [0, 0, -3.75]]}, {"site": "Te1", "mean": -2.17, "tensor": [[-2.4, 0, 0], [0, -2.4, 0], [0, 0, -1.73]]}, {"site": "Te2", "mean": -2.13, "tensor": [[-2.25, 0, 0], [0, -2.25, 0], [0, 0, -1.87]]}]}, "ground_state": {"method": "r²SCAN", "program": "dft", "energy_above_hull_meV_per_atom": 38, "magnetic_order": "none"}, "notes_on_the_results": {"notes": ["Where the gap without exact exchange is narrow or closed, as it is here, HSE06's electronic permittivity can be far off.", "The remaining notes are on the crystal's structure and ground state.", "In a separate calculation of its elastic constants at 0 K, a strain lowered the structure's energy, so it came out mechanically unstable. These values are for it undistorted."]}, "run_times": {"this_property": ["HSE06 single point (8 atoms, 32 k-points): 10 s on 16 vCPUs (AMD EPYC).", "HSE06 DFPT permittivity and Born charges with their ground state (8 atoms, 32 k-points, 400-point k-mesh for the field's response in a reduced basis, 864-point k-mesh for the sum of the electric susceptibility, 18-point k-mesh for the exact exchange in that response): 9.1 min on 32 vCPUs (AMD EPYC).", "Together these used 4.9 vCPU-hours."]}}